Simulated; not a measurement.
{"formula": "Cs2AgBiCl6", "space_group": "Fm-3m", "property": "the elastic constants, and the bulk, shear and Young's moduli", "method": {"name": "small strains, starting from the crystal as relaxed in revPBE+D3", "program": "our DFT code", "run_in": "revPBE+D3", "as_run": ["Our DFT code strained the relaxed crystal, in revPBE+D3."], "in_general": "The cell is strained slightly along each independent direction, its atoms are relaxed, and the elastic constants are read from the stresses, in the ground state's own method and magnetic order. The moduli are Hill's means for a dense polycrystal at 0 K. They say how a perfect crystal gives at first, and nothing of when it yields or breaks. Our DFT code, VASP or ABINIT gives the forces and stresses, and our own scripts fit the constants to them. Outside our DFT code they also relax the atoms, and they correct VASP's stress for its cutoff."}, "notes": ["Our DFT code strained the relaxed crystal, in revPBE+D3."], "values": {"bulk_modulus_in_GPa": 24, "shear_modulus_in_GPa": 9, "Young's_modulus_in_GPa": 24}, "structure": {"cell": {"a": 10.871}, "sites": [["Cs", "8c", 0.25, 0.25, 0.25], ["Ag", "4a", 0, 0, 0], ["Bi", "4b", 0.5, 0.5, 0.5], ["Cl", "24e", 0.2499, 0, 0]], "relaxed_in": "revPBE+D3", "starting_structure": "a measured one from the Crystallography Open Database"}, "notes_on_the_results": {"notes": ["Elastic constants in GPa (atoms relaxed under strains of about 1%): C₁₁ = 38.7, C₁₂ = 16.9, C₄₄ = 8.1.", "A polycrystal, by Hill's mean: bulk modulus 24.2 GPa, shear modulus 9.1 GPa, Young's modulus 24.3 GPa, Poisson's ratio 0.33."]}, "run_times": {"this_calculation": ["Our DFT code, revPBE+D3 relaxation in a fixed cell for the elastic constants, 3 runs (10 atoms, 4×4×4 k-mesh): from 4 s (1 step) to 11 s (3 steps) on 4 vCPUs, summing to 26 s."]}}